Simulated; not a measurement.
{"formula": "Tm2NpN4", "space_group": "Pbam", "property": "relaxed structure and formation energy", "method": {"name": "r²SCAN", "program": "Our DFT code, and our DFT code for spin–orbit coupling", "known_error": "On compounds of Pa to Cm in our tests, with or without rVV10, it missed over 50 measured formation enthalpies by 0.07 to 0.08 eV per atom and 147 volumes by 2.2% on average."}, "notes": ["A learned potential took the relaxation's first steps, and DFT finished it. No distortion of lower symmetry was looked for, except any that an order of spins or orbitals brings, so the crystal may be unstable against one.", "The values with spin–orbit coupling rest on a further run, with no atom moved and the spins started along c. All the others leave it out. With Pa to Cm we haven't tested the coupling's effect on the formation energy against measurement, and it can differ much between functionals and between programs.", "The hull is built from a list of measured and predicted phases of these elements, in the same method. Most of those were relaxed by a learned potential and then loosely by DFT, which in a few left the potential's cell as it was.", "A label such as N1 counts that element's sites, in the structure's order.", "Our list of phases has no other structure of this formula, so none was compared.", "Tm is calculated as trivalent, with its 4f electrons held in the core, so their moment and levels are left out. Its PAW file is pslibrary's, regenerated with an added f projector that was set by agreement with VASP.", "A partly filled 5f shell has several states in r²SCAN, and a calculation can end in one that is up to 0.1 eV per atom above the lowest, with another gap and another ranking of the magnetic orders.", "The moments on neptunium are the spins alone, without the orbital moment, which opposes the spin and is usually as large or larger. The real moments on neptunium, and their order, may be quite different, or they may vanish.", "Neptunium has no stable isotope, so this crystal is radioactive.", "With spin–orbit coupling a gap in r²SCAN is usually too narrow, so it needn't be nearer the real one than the gap without.", "r²SCAN can choose the wrong magnetic order, or give one to a crystal that really has none."], "values": {"formation_energy_eV_per_atom": -1.796, "energy_above_hull_meV_per_atom": 0, "band_gap_eV": 1.01, "gap_is_direct": false, "least_direct_gap_eV": 1.17, "density_g_per_cm3": 11.15, "volume_Å3_per_atom": 13.42, "magnetic_order_without_4f_moments": "antiferromagnetic", "kind_of_order_is_decided_in_this_method": true, "net_moment_without_4f_moments_μB_per_formula_unit": 0.0, "formation_energy_with_spin_orbit_eV_per_atom": -1.833, "band_gap_with_spin_orbit_eV": 0.77, "dimensions_of_bonding": 3, "is_polar": false, "nearest_neighbours_Å": {"Np–N": 2.03, "Tm–N": 2.27}, "neighbours": {"Tm": "7 N (6 at 2.27 to 2.43 and 1 at 2.77 Å), 5 Tm (2 at 3.16, 1 at 3.46 and 2 at 3.48 Å) and 4 Np (2 at 3.45 and 2 at 3.53 Å)", "Np": "6 N (2 at 2.03 and 4 at 2.24 Å), 8 Tm (4 at 3.45 and 4 at 3.53 Å) and 2 Np at 3.48 Å [NpN₆ octahedron, uneven bonds, angles 78 to 102°]", "N1": "2 Np at 2.24 Å and 3 Tm (1 at 2.27, 1 at 2.40 and 1 at 2.77 Å)", "N2": "1 Np at 2.03 Å and 4 Tm (2 at 2.41 and 2 at 2.43 Å)"}, "lowest_mixture_of_other_formulas": [{"formula": "TmN", "space_group": "Fm-3m", "share_of_atoms": 0.571, "formation_energy_eV_per_atom": -2.124, "structure_is_from": "the Materials Project"}, {"formula": "Np16N25", "space_group": "R3", "share_of_atoms": 0.366, "formation_energy_eV_per_atom": -1.52, "structure_is_by_analogy": true}, {"formula": "N2", "space_group": "Pa-3", "share_of_atoms": 0.062, "formation_energy_eV_per_atom": -0.016, "structure_is_from": "the Materials Project"}], "energy_above_that_mixture_meV_per_atom": -26}, "structure": {"cell": {"a": 5.704, "b": 9.46, "c": 3.483}, "sites": [["Tm", "4g", 0.0687, 0.3218, 0], ["Np", "2b", 0, 0, 0.5], ["N", "4g", 0.2352, 0.0464, 0], ["N", "4h", 0.142, 0.8038, 0.5]], "relaxed_in": "r²SCAN", "before_relaxation": {"source": "a calculated one from the Alexandria database", "space_group": "Pbam", "cell": {"a": 5.731, "b": 9.543, "c": 3.489}, "sites": [["Tm", "4g", 0.0675, 0.3221, 0], ["Np", "2b", 0, 0, 0.5], ["N", "4g", 0.2333, 0.0457, 0], ["N", "4h", 0.1424, 0.8034, 0.5]]}}, "notes_on_the_results": {"notes": ["Through its 7 N, Tm shares faces with 2 Tm, edges with 3 Tm and 4 Np, and corners with 6 Tm and 2 Np. Through its 6 N, Np shares edges with 8 Tm and 2 Np, and corners with 4 Tm.", "The formation energy is relative to hcp Tm (with weak ferromagnetic 5d moments in r²SCAN; another order or stacking of that metal may lie slightly lower), α-Np and N₂ molecules.", "Formation energies here have false steps from one lanthanide to the next. The energy above the hull mostly cancels these steps. These calculations overstate the lanthanides' contraction. In our r²SCAN tests against measured cells, insulators' volumes were typically 2% too large with Pr or Nd and 1 to 2% too small with Dy to Tm, against 0.5% too large with Y, La or Lu. Tm's empty 4f level may really lie below the conduction band, and narrow the gap.", "Its gap is called direct or indirect in the zone of the magnetic cell, which is twice as large as the crystal's primitive cell and folds its bands. r²SCAN puts the filled 5f levels of neptunium too high and the empty ones too low, so the real gap may be much wider than r²SCAN's.", "The earlier builds can't add it with PAW files that hold 4f electrons in the core. The runs started from the ground state's moments, but not from its filling of the f orbitals, and may have ended in another. The two runs' gaps are 0.82 eV with the coupling and 1.06 eV without it, and the gap that is given adds that change to the ground state's own. The run with the coupling was started afresh, and also from the state without it. The starts ended within 0.1 meV per atom of each other, and the first is given."]}, "run_times": {"relaxation_and_ground_state": ["The learned potential PET-OMat, first guess at the structure, which DFT may not use (14 atoms): 11 s on 4 vCPUs (Intel Xeon).", "Our DFT code, r²SCAN single point, 11 runs: from 18 s (14 atoms, 60 k-points, light settings) to 88 s (28 atoms, 30 k-points, spin-polarised, light settings) on 4 vCPUs (Intel Xeon), summing to 7.8 min.", "Our DFT code, r²SCAN single point, 13 runs (spin-polarised): from 9 s (14 atoms, 192 k-points) to 68 s (28 atoms, 45 k-points, light settings) on 16 vCPUs, summing to 6.7 min.", "Our DFT code, r²SCAN relaxation (14 atoms, 135 k-points, spin-polarised, 10 steps): 93 s on 16 vCPUs (Intel Xeon).", "Our DFT code, r²SCAN single point with band energies, 2 runs (28 atoms, 96 k-points, spin-polarised): 55 s (bands at 53 k-points) and 58 s (bands at 20 k-points) on 16 vCPUs (Intel Xeon).", "Our DFT code, r²SCAN single point with band energies (28 atoms, 24 k-points, bands at 14 k-points, spin-polarised): 48 s on 16 vCPUs (Intel Xeon).", "Our DFT code, r²SCAN+SOC single point with band energies, 2 runs (28 atoms, 24 k-points, bands at 14 k-points, with a search for the band edges over many further k-points): 53 s and 3.2 min (after an SCF without the coupling) on 16 vCPUs (Intel Xeon).", "Together these used 4.5 vCPU-hours."]}}